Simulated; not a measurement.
{"formula": "C2H12F4N2O2V", "space_group": "P2_1", "property": "electric field gradients and quadrupole couplings", "method": {"name": "r²SCAN+U+rVV10 (U = 1 eV on V)", "program": "dft", "known_error": "In our tests on 74 crystals, none a known magnet or with a U, 83 quadrupole couplings lay typically 10% from the measured ones, but small ones can be far off, and in four salts with nearly degenerate d orbitals Fe's Mössbauer splittings were mostly 1.6 to 3 times too large."}, "notes": ["The gradients are for atoms at rest. Vzz is the tensor's principal value of largest size. A coupling is the size of eQVzz/h, for the isotope's tabulated quadrupole moment Q (Stone, IAEA, INDC(NDS)-0833, 2021). A site's number counts its element's sites in the structure's order.", "The gradients are those of the magnetic state, whose order, uneven filling of the orbitals or slight distortion can give a site a gradient or an asymmetry that the structure's symmetry forbids. Where it makes a site's atoms differ, the largest is given. An NQR line leaves out the hyperfine field of that order, which would split it.", "Our tests had no ²H, and no ¹⁴N in a molecule. Where water or a CH₃, NH₃ or NH₄ group turns, a measured coupling is an average, and can be far smaller.", "The remaining notes are on the crystal's structure and ground state.", "r²SCAN+U+rVV10 can choose the wrong magnetic order, or give one to a crystal that really has none.", "A U can give moments to a compound with one d electron that really has none, as it does the metal SrVO₃, and VO₂, whose ions really pair."], "caution": "The crystal's structure or ground state is in some doubt; see the notes after the results.", "structure": {"cell": {"a": 6.545, "b": 5.727, "c": 9.693, "beta": 95.34}, "sites": [["N", "2a", 0.2003, 0, 0.1565], ["N", "2a", 0.2488, 0.5118, 0.4193], ["H", "2a", 0.0788, 0.0809, 0.1963], ["H", "2a", 0.0956, 0.657, 0.1636], ["H", "2a", 0.099, 0.8337, 0.4019], ["H", "2a", 0.1176, 0.4147, 0.3917], ["H", "2a", 0.1667, 0.9907, 0.0498], ["H", "2a", 0.2693, 0.5205, 0.5254], ["H", "2a", 0.3297, 0.0985, 0.18], ["H", "2a", 0.2788, 0.3364, 0.7962], ["H", "2a", 0.3652, 0.6866, 0.1721], ["H", "2a", 0.3698, 0.8486, 0.4117], ["H", "2a", 0.371, 0.4191, 0.3865], ["H", "2a", 0.3504, 0.4386, 0.9435], ["V", "2a", 0.2826, 0.8375, 0.7663], ["C", "2a", 0.2259, 0.7577, 0.2092], ["C", "2a", 0.2358, 0.7552, 0.3658], ["O", "2a", 0.2661, 0.4718, 0.857], ["O", "2a", 0.2886, 0.0927, 0.6932], ["F", "2a", 0.0614, 0.6968, 0.6485], ["F", "2a", 0.0876, 0.8862, 0.8965], ["F", "2a", 0.5023, 0.359, 0.088], ["F", "2a", 0.4763, 0.6825, 0.6578]], "relaxed_in": "r²SCAN+U+rVV10 (U = 1 eV on V)", "starting_structure": "a measured one from the Crystallography Open Database"}, "values": {"sites": {"N1": {"Vzz_1e21_V_per_m2": 2.54, "asymmetry": 0.43, "isotope": "14N", "quadrupole_coupling_size_MHz": 1.25, "highest_NQR_line_MHz": 1.08}, "N2": {"Vzz_1e21_V_per_m2": 2.21, "asymmetry": 0.17, "isotope": "14N", "quadrupole_coupling_size_MHz": 1.09, "highest_NQR_line_MHz": 0.864}, "H1": {"Vzz_1e21_V_per_m2": 2.98, "asymmetry": 0.05, "isotope": "2H", "quadrupole_coupling_size_MHz": 0.206, "highest_NQR_line_MHz": 0.157}, "H2": {"Vzz_1e21_V_per_m2": 2.54, "asymmetry": 0.08, "isotope": "2H", "quadrupole_coupling_size_MHz": 0.176, "highest_NQR_line_MHz": 0.135}, "H3": {"Vzz_1e21_V_per_m2": 2.7, "asymmetry": 0.07, "isotope": "2H", "quadrupole_coupling_size_MHz": 0.187, "highest_NQR_line_MHz": 0.143}, "H4": {"Vzz_1e21_V_per_m2": 2.57, "asymmetry": 0.02, "isotope": "2H", "quadrupole_coupling_size_MHz": 0.178, "highest_NQR_line_MHz": 0.134}, "H5": {"Vzz_1e21_V_per_m2": 2.48, "asymmetry": 0.03, "isotope": "2H", "quadrupole_coupling_size_MHz": 0.171, "highest_NQR_line_MHz": 0.13}, "H6": {"Vzz_1e21_V_per_m2": 3.06, "asymmetry": 0.05, "isotope": "2H", "quadrupole_coupling_size_MHz": 0.211, "highest_NQR_line_MHz": 0.161}, "H7": {"Vzz_1e21_V_per_m2": 3.01, "asymmetry": 0.06, "isotope": "2H", "quadrupole_coupling_size_MHz": 0.208, "highest_NQR_line_MHz": 0.159}, "H8": {"Vzz_1e21_V_per_m2": 3.35, "asymmetry": 0.13, "isotope": "2H", "quadrupole_coupling_size_MHz": 0.231, "highest_NQR_line_MHz": 0.181}, "H9": {"Vzz_1e21_V_per_m2": 2.64, "asymmetry": 0.09, "isotope": "2H", "quadrupole_coupling_size_MHz": 0.182, "highest_NQR_line_MHz": 0.141}, "H10": {"Vzz_1e21_V_per_m2": 2.74, "asymmetry": 0.07, "isotope": "2H", "quadrupole_coupling_size_MHz": 0.189, "highest_NQR_line_MHz": 0.145}, "H11": {"Vzz_1e21_V_per_m2": 2.66, "asymmetry": 0.03, "isotope": "2H", "quadrupole_coupling_size_MHz": 0.184, "highest_NQR_line_MHz": 0.139}, "H12": {"Vzz_1e21_V_per_m2": 3.5, "asymmetry": 0.12, "isotope": "2H", "quadrupole_coupling_size_MHz": 0.242, "highest_NQR_line_MHz": 0.189}, "V": {"Vzz_1e21_V_per_m2": 5.46, "asymmetry": 0.1, "Vzz_axis": "towards a neighbouring O", "isotope": "51V", "quadrupole_coupling_size_MHz": 6.87, "highest_NQR_line_MHz": 1.47}, "C1": {"Vzz_1e21_V_per_m2": 3.76, "asymmetry": 0.46}, "C2": {"Vzz_1e21_V_per_m2": 3.91, "asymmetry": 0.33}, "O1": {"Vzz_1e21_V_per_m2": -13.3, "asymmetry": 0.76, "isotope": "17O", "quadrupole_coupling_size_MHz": 8.23, "highest_NQR_line_MHz": 2.26}, "O2": {"Vzz_1e21_V_per_m2": -1.91, "asymmetry": 0.17, "isotope": "17O", "quadrupole_coupling_size_MHz": 1.18, "highest_NQR_line_MHz": 0.352}, "F1": {"Vzz_1e21_V_per_m2": 5.83, "asymmetry": 0.35}, "F2": {"Vzz_1e21_V_per_m2": 6.68, "asymmetry": 0.18}, "F3": {"Vzz_1e21_V_per_m2": 8.23, "asymmetry": 0.14}, "F4": {"Vzz_1e21_V_per_m2": 5.54, "asymmetry": 0.36}}}, "ground_state": {"method": "r²SCAN+U+rVV10", "program": "dft", "energy_above_hull_meV_per_atom": 62, "magnetic_order": "ferromagnetic", "kind_of_order_is_decided_in_this_method": false}, "notes_on_the_results": {"notes": ["Among the atoms of V, Vzz lies along 2 different directions.", "By Löwdin's projections, V's d orbitals hold 3.13 electrons, and dxy + dx²−y² − (dxz + dyz)/2 − dz² is +0.33, with z along the axis of Vzz. These counts move charge from anions to cations, so they compare only between sites with like neighbours, and to about 0.03 electron. A positive imbalance makes Vzz more positive, but uneven p orbitals, which aren't counted, often outweigh it.", "The remaining notes are on the crystal's structure and ground state.", "The magnetic order is undecided, since the lowest states are too close to rank with confidence.", "The electrons with a U may settle in several states, and this is the lowest that a search found in this cell."]}, "run_times": {"this_property": ["r²SCAN+U+rVV10 single point with electric field gradients (46 atoms, 120 k-points, spin-polarised): 2.0 min on 16 vCPUs (Intel Xeon).", "r²SCAN+U+rVV10 single point (46 atoms, 120 k-points, spin-polarised): 1.7 min on 16 vCPUs (Intel Xeon).", "Together these used 59 vCPU-minutes."]}}